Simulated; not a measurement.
{"formula": "Ca3Au4Ga4", "space_group": "Immm", "property": "electric field gradients and quadrupole couplings", "method": {"name": "r²SCAN", "program": "dft", "known_error": "These runs use's own PAW data, which differ from the ground state's."}, "notes": ["The gradients are for atoms at rest. Vzz is the tensor's principal value of largest size. A coupling is the size of eQVzz/h, for the isotope's tabulated quadrupole moment Q (Stone, IAEA, INDC(NDS)-0833, 2021). A site's number counts its element's sites in the structure's order.", "Spin–orbit coupling is left out, which can move the gradients at and beside Au. In our tests it moved some heavy elements' by next to nothing, and Bi's in Bi₂Se₃ by over half."], "caution": "Some of these results are doubtful; see the notes after them.", "values": {"sites": {"Ca1": {"Vzz_1e21_V_per_m2": 0.32, "asymmetry": 0.27, "isotope": "43Ca", "quadrupole_coupling_size_MHz": 0.32, "highest_NQR_line_MHz": 0.068}, "Ca2": {"Vzz_1e21_V_per_m2": 1.58, "asymmetry": 0.64, "isotope": "43Ca", "quadrupole_coupling_size_MHz": 1.55, "highest_NQR_line_MHz": 0.319}, "Au1": {"Vzz_1e21_V_per_m2": -33.3, "asymmetry": 0.41, "Vzz_axis": "along c", "isotope": "197Au", "quadrupole_coupling_size_MHz": 440, "highest_NQR_line_MHz": 226}, "Au2": {"Vzz_1e21_V_per_m2": 15.4, "asymmetry": 0.95, "Vzz_axis": "along c", "isotope": "197Au", "quadrupole_coupling_size_MHz": 204, "highest_NQR_line_MHz": 117}, "Ga": {"Vzz_1e21_V_per_m2": 3.78, "asymmetry": 0.64, "isotope": "69Ga", "quadrupole_coupling_size_MHz": 15.6, "highest_NQR_line_MHz": 8.33}}}, "structure": {"cell": {"a": 4.332, "b": 7.16, "c": 14.622}, "sites": [["Ca", "2a", 0, 0, 0], ["Ca", "4j", 0.5, 0, 0.3719], ["Au", "4h", 0, 0.2006, 0.5], ["Au", "4i", 0, 0, 0.2153], ["Ga", "8l", 0, 0.3053, 0.3293]], "relaxed_in": "r²SCAN", "starting_structure": "a calculated one from the Alexandria database"}, "ground_state": {"method": "r²SCAN", "program": "dft", "energy_above_hull_meV_per_atom": 1, "magnetic_order": "none"}, "notes_on_the_results": {"notes": ["By Löwdin's projections in the DFT code, Au1's d orbitals hold 9.65 electrons, and dxy + dx²−y² − (dxz + dyz)/2 − dz² is +0.07, with z along the axis of Vzz; Au2's d orbitals hold 9.55 electrons, and dxy + dx²−y² − (dxz + dyz)/2 − dz² is −0.06, with z along the axis of Vzz. These counts move charge from anions to cations, so they compare only between sites with like neighbours, and to about 0.03 electron. A positive imbalance makes Vzz more positive, but uneven p orbitals, which aren't counted, often outweigh it.", "The gradient at Au1 and Au2 is less sure than the known error says. Those of linear gold(I) were 11 to 38% too small, and those of square-planar gold(III) up to 1.9 mm/s off, most of all where the measured one is near zero.", "At Ca1, Ca2 and Ga, a coarser mesh of k-points may change the gradient by up to a quarter, or by 0.04 × 10²¹ V/m² where it is small.", "Where the asymmetry is near 1, Vzz's sign and axis say little."]}, "run_times": {"this_property": ["r²SCAN single point with electric field gradients (11 atoms, 960 k-points): 2.8 min on 4 vCPUs (Intel Xeon).", "r²SCAN single point with electric field gradients on a coarser k-mesh as a check (11 atoms, 432 k-points): 55 s on 4 vCPUs (Intel Xeon).", "r²SCAN single point (11 atoms, 432 k-points): 20 s on 16 vCPUs (Intel Xeon).", "Together these used 20 vCPU-minutes."]}}